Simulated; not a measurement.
{"material": "P4/nmm BiOCl(001) on Fm-3m Pd(100)", "what": "A dielectric film's permittivity, and the inverse capacitance of its ideal interface, calculated in r²SCAN+rVV10", "check_against_measurements": "The interface capacitance from this method failed its check against measurements, so it is only an ideal, abrupt interface's and shouldn't be taken for a real device's. On six measured capacitors it did worse than guessing, being about 60 m²/F too low for two of amorphous Al₂O₃, for which sapphire stood in, and from 7 too low to 9 too high for the others. The permittivities were far better than guessing, but also missed the bars that were set beforehand: the static one through a few crystals with soft modes, and the electronic one narrowly.", "cell": {"method": "Both lattices are from r²SCAN+rVV10 in VASP, and the electrode is strained to fit the film. This is the pair's smallest fit, whose faces needn't be those that would grow. The learned potential PET-MAD, with D3's dispersion, relaxed 32 placings and chose the endings and how the two lie. r²SCAN+rVV10 in our DFT code then relaxed the stack to 0.01 eV/Å, within any symmetry that it nearly had, and with the electrode's last 3 Å held where that potential left it. The DFT runs have no spin. It wasn't searched for unstable modes, and nothing tests whether the two would react.", "film": {"bulk_lattice_lengths_A": [3.893, 3.893, 7.352], "atoms": 30, "thickness_between_outer_atoms_A": 34.6, "plane_at_the_interface_before_relaxing": "1 Cl"}, "electrode": {"bulk_lattice_lengths_A": [3.897, 3.897, 3.897], "atoms": 10, "thickness_between_outer_atoms_A": 7.8, "plane_at_the_interface_before_relaxing": "2 Pd", "strain_in_the_plane": "−0.1% and −0.1%"}, "shortest_distance_across": "2.53 Å, from the electrode's Pd to the film's Cl"}, "with_frozen_ions": {"method": "r²SCAN+rVV10, with electrons and then holes drawn in by a charged sheet over the film. The ions are frozen.", "program": "our DFT code", "no_value": "The gate changed the filling of the film's own levels by more than our limit, which is 2% of the added carriers, with both electrons and holes. That says nothing of a real stack's leakage, since this functional's gaps are too narrow and the levels may belong to the film's cut faces."}, "bulk_crystal": {"method": "The dielectric response of the film's bulk crystal in r²SCAN+rVV10, along the film's normal, at 0 K and in a fixed cell", "program": "our DFT code", "known_error": "Against measurements, the electronic value was 5% too high on average (41 crystals). The static one was a median of 5% off (43), but up to 60% too high where a mode is soft, and over three times too high in rutile.", "pressure_at_this_lattice_GPa": -0.1, "static_permittivity": 11.8, "electronic_permittivity": 4.77}, "structure": {"about": "As relaxed above. The first 30 atoms are the film's.", "cell_in_the_plane_A": [[3.893, 0.0], [0.0, 3.893]], "symbols": "Cl Bi O O Bi Cl Cl Bi O O Bi Cl Cl Bi O O Bi Cl Cl Bi O O Bi Cl Cl Bi O O Bi Cl Pd Pd Pd Pd Pd Pd Pd Pd Pd Pd", "positions_A": "1.95 0.00 50.47; 3.89 1.95 49.10; 3.89 0.00 47.85; 1.95 1.95 47.85; 1.95 0.00 46.60; 0.00 1.95 45.27; 1.95 0.00 43.07; 0.00 1.95 41.74; 0.00 0.00 40.49; 1.95 1.95 40.49; 1.95 0.00 39.24; 0.00 1.95 37.90; 1.95 0.00 35.71; 0.00 1.95 34.38; 0.00 0.00 33.13; 1.95 1.95 33.13; 1.95 0.00 31.88; 0.00 1.95 30.55; 1.95 0.00 28.35; 0.00 1.95 27.03; 0.00 0.00 25.78; 1.95 1.95 25.78; 1.95 0.00 24.53; 0.00 1.95 23.19; 1.95 0.00 21.00; 3.89 1.95 19.68; 3.89 3.89 18.42; 1.95 1.95 18.42; 1.95 3.89 17.17; 3.89 1.95 15.86; 0.97 0.97 6.00; 0.97 2.92 7.93; 0.97 0.98 9.86; 0.98 2.93 11.80; 1.00 0.95 13.76; 2.92 2.92 6.00; 2.92 0.97 7.93; 2.92 2.92 9.86; 2.91 0.97 11.80; 2.89 2.95 13.76"}, "run_times": ["structure search with the learned potential PET-MAD and D3 (40 atoms): 111 s on 16 vCPUs (AMD EPYC).", "r²SCAN+rVV10 relaxation of the stack in our DFT code (40 atoms): 81 s on 16 vCPUs (AMD EPYC).", "r²SCAN+rVV10 gating of the stack with frozen ions in our DFT code, 2 runs (40 atoms): 117 to 132 s each on 16 vCPUs (AMD EPYC).", "r²SCAN+rVV10 dielectric response of the bulk crystal in our DFT code (6 atoms): 39 s on 16 vCPUs (AMD EPYC)."]}